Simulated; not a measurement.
{"formula": "PrB3O6", "space_group": "C2/c", "property": "electronic permittivity and Born charges", "method": {"name": "HSE06 perturbation theory, with the ions held, on the structure from r²SCAN", "program": "our DFT code", "known_error": "In our tests of HSE06 on 19 crystals without moments, the electronic permittivity was typically 2% from the measured one, and at worst 35% too low, but no tested crystal had 4f in the core."}, "notes": ["The indices and the reflectance, at normal incidence, hold well below the gap and above the vibrations, and the polarisability is by Clausius and Mossotti's relation. A single permittivity is a mean over directions, and the single index and the reflectance follow from the mean electronic permittivity. The principal indices are listed lowest first, and the birefringence is their spread.", "Tensors have x along a and y in the plane of a and b, and a Born tensor is that of the atom at its site's listed position, with a row for each direction of the field. An element's sites are numbered in the structure's order.", "The structure's stability wasn't tested in HSE06.", "The remaining notes are on the crystal's structure and ground state.", "Pr is calculated as trivalent, with its 4f electrons held in the core, so their moment and levels are left out. Its PAW file is pslibrary's, regenerated with an added f projector that was set by agreement with VASP.", "Pr's filled 4f level can really lie above the anions' bands, and narrow the gap greatly.", "The gap in r²SCAN is usually too narrow, unless a real 4f level lies inside it."], "structure": {"cell": {"a": 9.852, "b": 8.141, "c": 6.421, "beta": 126.71}, "sites": [["Pr", "4e", 0, 0.1981, 0.25], ["B", "4e", 0, 0.7787, 0.25], ["B", "8f", 0.2257, 0.4319, 0.0826], ["O", "8f", 0.1025, 0.3122, 0.9915], ["O", "8f", 0.1058, 0.1128, 0.7135], ["O", "8f", 0.2009, 0.414, 0.4998]], "relaxed_in": "r²SCAN", "starting_structure": "a measured one from the Crystallography Open Database"}, "values": {"electronic_permittivity": 3.03, "refractive_index": 1.74, "principal_refractive_indices": [1.683, 1.764, 1.778], "birefringence": 0.095, "reflectance_below_the_gap": 0.073, "electronic_polarisability_Å3_per_formula_unit": 9.96, "electronic_permittivity_tensor": [[2.96, 0, 0.14], [0, 3.16, 0], [0.14, 0, 2.98]], "born_charges_e": [{"site": "Pr", "mean": 4.03, "tensor": [[3.98, 0, 0.15], [0, 4.01, 0], [0.16, 0, 4.08]]}, {"site": "B1", "mean": 2.61, "tensor": [[2.55, 0, 0.18], [0, 2.56, 0], [0.14, 0, 2.73]]}, {"site": "B2", "mean": 2.32, "tensor": [[1.97, 0.49, 0.82], [0.47, 3.08, -0.36], [0.82, -0.29, 1.91]]}, {"site": "O1", "mean": -1.85, "tensor": [[-1.72, -0.65, -0.23], [-0.74, -1.95, -0.6], [-0.24, -0.6, -1.87]]}, {"site": "O2", "mean": -1.88, "tensor": [[-1.97, 0.42, -0.37], [0.43, -1.77, 0.34], [-0.32, 0.3, -1.89]]}, {"site": "O3", "mean": -1.91, "tensor": [[-1.55, 0.02, -0.38], [0.05, -2.64, -0.55], [-0.4, -0.57, -1.55]]}]}, "ground_state": {"method": "r²SCAN", "program": "our DFT code", "energy_above_hull_meV_per_atom": 0, "magnetic_order_without_4f_moments": "none"}, "run_times": {"this_property": ["Our DFT code, HSE06 single point (20 atoms, 16 k-points): 42 s on 16 vCPUs (Intel Xeon).", "Our DFT code, HSE06 DFPT permittivity and Born charges with their ground state (20 atoms, 16 k-points): 1.9 min on 16 vCPUs (AMD EPYC).", "Together these used 41 vCPU-minutes."]}}